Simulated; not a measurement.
{"series": "Splitting the dimer of Al(NEtMe)Z2, in the gas", "what_changes": "the ligand Z", "about": "These values are gathered from the members' own records, and the series may have further members that aren't given here. A pair of members is compared in the methods that have both. The methods disagree on it if two put it in opposite orders, each by more than any stated margin, and it's otherwise too close to tell if one is within that margin. Signs are counted likewise. A percentage is null where the mean size is within the margin. Agreement between methods doesn't show that they're right.", "quantities": [{"quantity": "the reaction's enthalpy at 298 K, in kJ/mol", "methods_and_checks": ["Single points, in Gaussian bases, on PBE0-D3(BJ) structures, with shared vibrational and spin–orbit terms. CCSD(T) is in a triple-zeta basis, with MP2's correction to quadruple zeta. A member may never have been made. The check that follows covers only the members that are marked as within it. On 20 measured enthalpies of splitting dimers (halides of Li, Na, K, Al, Ga, In, Sn and Fe, and Al2Me6), ωB97M-V is off by a mean of 5 kJ/mol (3.1%), and passes the marks that were set beforehand."], "members": [{"member": "AlH2(NEtMe) (Z = H)", "note": "The dimer is bridged by 2 NEtMe.", "ωB97M-V": 233.2, "PBE0-D3(BJ)": 234.4, "r²SCAN-D4": 231.5, "ωB97M(2)": 229.8, "CCSD(T)": 231.1}, {"member": "AlMe2(NEtMe) (Z = Me)", "note": "The dimer is bridged by 2 NEtMe.", "ωB97M-V": 234.0, "PBE0-D3(BJ)": 231.7, "r²SCAN-D4": 229.1, "ωB97M(2)": 229.2, "CCSD(T)": 231.8}, {"member": "AlCl2(NEtMe) (Z = Cl)", "note": "The dimer is bridged by 2 NEtMe.", "ωB97M-V": 282.8, "PBE0-D3(BJ)": 281.2, "r²SCAN-D4": 274.7, "ωB97M(2)": 279.6, "CCSD(T)": 277.9}], "agreement": {"margin": 4.0, "all methods": {"on_each_member's_sign": {"agree": 3, "disagree": 0}, "on_each_pair's_order": {"agree": 2, "disagree": 0, "too_close_to_tell": 1}}, "PBE0-D3(BJ) against ωB97M-V": {"on_each_member's_sign": {"agree": 3, "disagree": 0}, "on_each_pair's_order": {"agree": 2, "disagree": 0, "too_close_to_tell": 1}, "mean_difference": -0.9, "mean_absolute_difference_as_percent_of_the_mean_size": 0.7, "mean_absolute_difference_in_changes_between_members_as_percent_of_their_mean_size": 7.1}, "r²SCAN-D4 against ωB97M-V": {"on_each_member's_sign": {"agree": 3, "disagree": 0}, "on_each_pair's_order": {"agree": 2, "disagree": 0, "too_close_to_tell": 1}, "mean_difference": -4.9, "mean_absolute_difference_as_percent_of_the_mean_size": 2.0, "mean_absolute_difference_in_changes_between_members_as_percent_of_their_mean_size": 12.9}, "ωB97M(2) against ωB97M-V": {"on_each_member's_sign": {"agree": 3, "disagree": 0}, "on_each_pair's_order": {"agree": 2, "disagree": 0, "too_close_to_tell": 1}, "mean_difference": -3.8, "mean_absolute_difference_as_percent_of_the_mean_size": 1.5, "mean_absolute_difference_in_changes_between_members_as_percent_of_their_mean_size": 3.2}, "CCSD(T) against ωB97M-V": {"on_each_member's_sign": {"agree": 3, "disagree": 0}, "on_each_pair's_order": {"agree": 2, "disagree": 0, "too_close_to_tell": 1}, "mean_difference": -3.07, "mean_absolute_difference_as_percent_of_the_mean_size": 1.2, "mean_absolute_difference_in_changes_between_members_as_percent_of_their_mean_size": 5.6}}}]}